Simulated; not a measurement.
{"formula": "KPuV2O8", "space_group": "C2/m", "property": "magnetic ground state among collinear orders", "method": {"name": "r²SCAN+U (U = 1 eV on Pu and 1 eV on V)", "program": "our DFT code", "known_error": "Our tests don't give its error for the magnetic order of a compound of Np or Pu, and it can choose the wrong order, or give one to a crystal that really has none."}, "notes": ["The moments are spins alone, and a site's is that within a sphere whose radius is about 0.4 of its atom's shortest bond.", "A label such as O1 counts that element's sites, in the structure's order.", "The values with spin–orbit coupling rest on a further run, with no atom moved and the spins started along c. All the others leave it out. A small change in an actinide's spin doesn't show that the coupling matters little.", "The moments on plutonium are the spins alone, without the orbital moment, which opposes the spin and is usually as large or larger. The real moments on plutonium, and their order, may be quite different, or they may vanish."], "caution": "Some of these results are doubtful; see the notes after them.", "values": {"magnetic_order": "ferromagnetic", "kind_of_order_is_decided_in_this_method": false, "net_moment_μB_per_formula_unit": 3.0, "magnetisation_T": 0.17, "site_moments_μB": {"Pu": 2.75, "O1": -0.04}, "with_spin_orbit": {"sizes_of_spin_moments_μB": {"Pu": 2.57}, "net_spin_moment_μB_per_formula_unit": 2.85}, "without_it_on_the_same_k_points": {"sizes_of_spin_moments_μB": {"Pu": 2.75}, "net_spin_moment_μB_per_formula_unit": 3.0}, "list_of_orders": [{"order": "spins opposed in none of the Pu–Pu pairs at 5.41 Å and all at 7.86 Å", "energy_meV_per_magnetic_atom": 0.0}, {"order": "parallel spins", "energy_meV_per_magnetic_atom": 0}, {"order": "spins opposed in half of the Pu–Pu pairs at 5.41 Å and half at 7.86 Å", "energy_meV_per_magnetic_atom": 1.6}, {"order": "spins opposed in half of the Pu–Pu pairs at 5.41 Å and all at 7.86 Å", "energy_meV_per_magnetic_atom": 1.6}, {"order": "spins opposed in all of the Pu–Pu pairs at 5.41 Å and none at 7.86 Å", "energy_meV_per_magnetic_atom": 4.9}]}, "structure": {"cell": {"a": 9.085, "b": 5.864, "c": 7.861, "beta": 92.31}, "sites": [["K", "2a", 0, 0, 0], ["Pu", "2c", 0, 0, 0.5], ["V", "4i", 0.3677, 0, 0.7168], ["O", "4i", 0.2297, 0, 0.5583], ["O", "4i", 0.3013, 0, 0.9037], ["O", "8j", 0.0267, 0.251, 0.3074]], "relaxed_in": "r²SCAN+U (U = 1 eV on Pu and 1 eV on V)", "starting_structure": "a calculated one from the Alexandria database"}, "ground_state": {"method": "r²SCAN+U", "program": "our DFT code", "energy_above_hull_meV_per_atom": 51}, "repeats": [{"of": "relaxation and ground state", "report": ["VASP relaxed KPuV₂O₈ again in r²SCAN+U, from our DFT code's structure and magnetic order, with VASP's own PAW files. Our DFT code's values are in brackets.", "It has space group C2/m, with a = 9.090 Å (9.085 Å), b = 5.869 Å (5.864 Å), c = 7.856 Å (7.861 Å), β = 92.36° (92.31°), and no atom shifted by more than 0.005 Å within the cell.", "Formation energy: −2.566 eV per atom (−2.548).", "Volume: 17.45 Å³ per atom (17.44).", "Gap: 1.53 eV (1.53).", "Net moment: 3.00 μB per formula unit (3.00).", "Largest site moment: 2.72 μB (2.75).", "VASP's U acts within its atomic spheres, on other orbitals than our DFT code's, so the codes differ more than they would without a U. VASP's fitted energies for Pu, V and O were matched to our DFT code's results, so the formation energies agree partly by construction.", "The repeat ended in the magnetic order that it was started in.", "VASP can't search for the lowest filling of the d and f orbitals, so it was started from the one that our DFT code found, and kept that. Started from free atoms instead, it finds another filling, with a gap of about 1.5 eV, 12 meV per atom higher."], "run_times": {"this_calculation": ["The learned potential PET-OMat, finite-difference Hessian to precondition DFT's relaxation (12 atoms): 9 s on 4 vCPUs (AMD EPYC).", "VASP, r²SCAN+U relaxation (12 atoms, 196 k-points, spin-polarised, 3 steps): 27 min on 16 vCPUs (Intel Xeon).", "VASP, r²SCAN+U single point (12 atoms, 196 k-points, spin-polarised): 8.8 min on 16 vCPUs (Intel Xeon).", "VASP, r²SCAN+U single point with band energies (12 atoms, 196 k-points, bands at 94 k-points, spin-polarised): 22 min on 16 vCPUs (AMD EPYC).", "Together these used 15 vCPU-hours."]}}], "notes_on_the_results": {"notes": ["By their coarse meshes of k-points, the list's energies can be several meV off.", "The magnetic order is undecided, since the lowest states are too close to rank with confidence. One of them has opposed spins and no net moment, and the values are for another.", "This is the lowest state found from eight collinear starts. The list's distances and energies, per Pu, are from rougher runs with fewer k-points, on the structure relaxed from parallel spins. With the full k-points, and relaxed only where that promised a gain, the best other state lies within 0.1 meV per Pu of it. In the rougher runs, an opposed order at +1.7 meV per Pu has a gap in r²SCAN+U that is 0.33 eV wider than parallel spins'. The list leaves out further states, from +1.7 up.", "The electrons with a U may settle in several states, and this is the lowest that a search found in this cell."]}}